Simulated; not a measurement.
{"formula": "Zr5Ru4Pt", "space_group": "P4/mmm", "property": "electric field gradients and quadrupole couplings", "method": {"name": "r²SCAN", "program": "dft", "known_error": "These runs use's own PAW data, which differ from the ground state's."}, "notes": ["The gradients are for atoms at rest. Vzz is the tensor's principal value of largest size. A coupling is the size of eQVzz/h, for the isotope's tabulated quadrupole moment Q (Stone, IAEA, INDC(NDS)-0833, 2021). A site's number counts its element's sites in the structure's order.", "Spin–orbit coupling is left out, which can move the gradients at and beside Pt. In our tests it moved some heavy elements' by next to nothing, and Bi's in Bi₂Se₃ by over half.", "We haven't compared a gradient at Pt with measurement, so the known error doesn't cover it."], "structure": {"cell": {"a": 3.26, "c": 16.548}, "sites": [["Zr", "1a", 0, 0, 0], ["Zr", "2g", 0, 0, 0.1974], ["Zr", "2g", 0, 0, 0.3953], ["Ru", "2h", 0.5, 0.5, 0.0987], ["Ru", "2h", 0.5, 0.5, 0.2962], ["Pt", "1d", 0.5, 0.5, 0.5]], "relaxed_in": "r²SCAN", "starting_structure": "a calculated one from the Alexandria database"}, "values": {"sites": {"Zr1": {"Vzz_1e21_V_per_m2": -0.57, "asymmetry": 0.0, "isotope": "91Zr", "quadrupole_coupling_size_MHz": 2.43, "highest_NQR_line_MHz": 0.729}, "Zr2": {"Vzz_1e21_V_per_m2": -0.71, "asymmetry": 0.0, "isotope": "91Zr", "quadrupole_coupling_size_MHz": 3.02, "highest_NQR_line_MHz": 0.905}, "Zr3": {"Vzz_1e21_V_per_m2": 0.38, "asymmetry": 0.0, "isotope": "91Zr", "quadrupole_coupling_size_MHz": 1.63, "highest_NQR_line_MHz": 0.49}, "Ru1": {"Vzz_1e21_V_per_m2": 0.57, "asymmetry": 0.0, "isotope": "101Ru", "quadrupole_coupling_size_MHz": 6.38, "highest_NQR_line_MHz": 1.91}, "Ru2": {"Vzz_1e21_V_per_m2": 1.4, "asymmetry": 0.0, "isotope": "101Ru", "quadrupole_coupling_size_MHz": 15.6, "highest_NQR_line_MHz": 4.67}, "Pt": {"Vzz_1e21_V_per_m2": -2.77, "asymmetry": 0.0, "Vzz_axis": "along c"}}}, "ground_state": {"method": "r²SCAN", "program": "dft", "energy_above_hull_meV_per_atom": 65, "magnetic_order": "none"}, "notes_on_the_results": {"notes": ["By Löwdin's projections in the DFT code, Pt's d orbitals hold 8.95 electrons, and dxy + dx²−y² − (dxz + dyz)/2 − dz² is +0.02, with z along the axis of Vzz. These counts move charge from anions to cations, so they compare only between sites with like neighbours, and to about 0.03 electron. A positive imbalance makes Vzz more positive, but uneven p orbitals, which aren't counted, often outweigh it.", "The gradient at Pt is what is left of large parts that cancel.", "At Zr1, Zr2, Zr3, Ru1 and Ru2, a coarser mesh of k-points may change the gradient by up to a quarter, or by 0.04 × 10²¹ V/m² where it is small."]}, "run_times": {"this_property": ["r²SCAN single point with electric field gradients (10 atoms, 2,352 k-points): 66 s on 4 vCPUs (Intel Xeon).", "r²SCAN single point with electric field gradients on a coarser k-mesh as a check (10 atoms, 1,176 k-points): 47 s on 4 vCPUs (Intel Xeon).", "r²SCAN single point (10 atoms, 484 k-points): 27 s on 4 vCPUs (Intel Xeon).", "Together these used 9.3 vCPU-minutes."]}}